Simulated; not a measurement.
{"material": "amorphous SiO₂/largely crystalline HfO₂ with an oxide layer of 75% Ge and 25% Ti", "family": "dipole layers between amorphous silica and largely crystalline hafnia", "design": {"dopant": "Ge", "codopant": "Ti", "share": 25}, "added_cations_1e14_per_cm2": {"Ge": 5.44, "Ti": 1.81}, "method": "Learned potentials made this structure. NEP89 quenched the two films, and PET-MAD relaxed them, and then, with every mass set to 25 u, melted the middle of the stack at 5000 K, held it at 3200 K for 4.5 ps, cooled it to 1400 K in 9 ps and then to 100 K, and relaxed it. r²SCAN at 500 eV (PAW, Γ point, dipole correction) then relaxed it for up to 12 steps, towards 0.12 eV/Å. Atoms tagged 0 stayed where the potentials put them, and those tagged 2 moved as one body. The undoped stacks' and crystalline oxides' values were calculated beforehand in the DFT code, with the same PAW files. A threshold shift is the vacuum step of a blank, which is the same stack with a layer of HfO₂, less this stack's.", "check_against_measurements": "This method missed its check: for six elements, differences between mean shifts were 0.32 V off, where 0.25 was allowed and predicting no change gives 0.44. That supports a large change's direction, and not its size. The other quantities are unchecked. No measured shift was compared for Ge. Measured with Ti alone, in other stacks: about +0.25 V for 1 nm of its oxide (Maeng et al., Applied Physics Letters 96, 082905, 2010).", "limits": "There is no silicon channel, gate metal or fixed charge, and the layer was put at the interface by hand. The potentials have no explicit long-range electrostatics. PET-MAD's energies favour large dipoles more than r²SCAN's do, so it probably exaggerates differences between layers. The slab's free faces can set its gap. The melt's height is fixed by an assumed volume for each oxide, which the added thickness mostly repeats.", "note": "This is one small glass. Its step scatters from glass to glass by 0.6 to 1.2 V, depending on the layer, so only the mean of many is a prediction. A state's shares are as the DFT code divides it among the atoms, and another division would give other shares.", "zero_of_the_shifts": "The blank only adds HfO₂ to HfO₂, which should shift nothing, yet its vacuum step lies 0.26 ± 0.05 V from that of the stack with no layer, for an unknown cause. So the zero of these shifts is unsure by about that much, and those from the blank were mostly more negative than the measured ones. This layer's mean shift is negative from the blank and positive from the stack with no layer, so the calculation doesn't show which way it moves a threshold.", "threshold_shift_of_all_cells_V": {"mean": -0.03, "standard_error": 0.064, "cells": 124, "mean_from_the_stack_with_no_layer": 0.237}, "r2SCAN": {"vacuum_step_hafnia_less_silica_eV": -1.99, "slab_gap_eV": 2.911, "highest_filled_state_shares": {"O": 0.94, "Si": 0.02, "Hf": 0.03, "Ge": 0.0, "Ti": 0.0}, "lowest_empty_state_shares": {"O": 0.21, "Si": 0.0, "Hf": 0.05, "Ge": 0.01, "Ti": 0.74}, "threshold_shift_V": 0.062, "largest_force_left_eV_per_angstrom": 0.11, "dopants": {"Ge": {"effective_coordination_number": 3.91, "oxygen_bond_angstrom": 1.754, "share_of_its_oxygens_on_Si": 0.24, "share_of_its_oxygens_on_Hf": 0.62}, "Ti": {"effective_coordination_number": 5.06, "oxygen_bond_angstrom": 1.918, "share_of_its_oxygens_on_Si": 0.18, "share_of_its_oxygens_on_Hf": 0.73}}, "Si_O_Si_bridges": 44, "oxygens_on_one_Si": 8, "O_O_bonds": 0}, "structure_from_the_learned_potentials": {"cell_angstrom": [10.5, 10.5, 29.0], "elements": "O O O O Si O O Si Si Si O O Si O O O O Si Si O O O O O Si Si O Si O O O O O Si Si Si O Si Si Si Si O O O O O O Si O O O O O O O O O O Si Si Si O O Si O O Si O O O Si O O O O O Hf O O Hf O O O O Hf O O O O O O O Hf O Hf O Hf O O Hf O O Hf Hf Hf Hf O Hf Hf O O Hf O O Hf O O O O O O Hf Hf O Hf O O O O O Hf Hf Hf O O Hf O Hf O O Hf O O O Ge Ge O O O O Ge O O O O O Ge Ge O O Ti O O O Ge O O Ti", "tags": "101101000001100010010001011001010111111110001101100101011110111010010001211112222122122111112211122211121112211212122121211121121212222212211222111111111111111111111111", "positions_angstrom": [[2.72, 7.233, 9.854], [8.428, 9.501, 7.32], [1.21, 2.715, 9.509], [6.91, 9.516, 15.025], [6.46, 1.243, 5.843], [7.524, 7.192, 11.935], [7.334, 5.438, 5.56], [0.918, 10.482, 6.357], [5.293, 10.36, 8.088], [8.407, 6.592, 6.018], [3.147, 2.494, 5.926], [9.437, 5.585, 12.605], [6.697, 8.172, 11.013], [2.041, 4.934, 5.896], [6.105, 4.55, 7.81], [6.341, 0.931, 7.436], [5.316, 0.065, 9.647], [0.314, 2.493, 8.17], [7.405, 8.448, 8.015], [1.6, 10.168, 10.001], [0.814, 1.424, 7.08], [8.409, 8.034, 5.188], [5.873, 8.886, 7.626], [4.762, 5.52, 9.596], [0.693, 5.272, 6.764], [5.236, 0.002, 11.242], [5.47, 1.441, 11.972], [3.574, 0.929, 5.971], [9.287, 2.164, 8.563], [5.383, 3.016, 9.909], [3.861, 0.274, 7.447], [3.745, 10.011, 11.488], [2.281, 0.068, 5.459], [0.409, 9.512, 9.126], [2.835, 9.387, 13.82], [0.441, 5.338, 12.132], [0.758, 4.491, 16.571], [1.204, 6.763, 9.489], [9.025, 1.312, 9.929], [8.244, 6.51, 13.215], [2.225, 0.022, 11.432], [7.872, 6.982, 7.51], [10.147, 10.115, 5.409], [5.003, 0.852, 5.173], [6.423, 9.571, 11.82], [0.181, 8.003, 9.604], [0.218, 3.897, 7.429], [6.408, 2.518, 11.107], [5.455, 3.057, 14.643], [9.927, 5.966, 5.993], [1.153, 6.205, 7.992], [5.179, 7.726, 10.695], [7.592, 0.254, 5.183], [1.655, 9.785, 12.755], [3.555, 4.084, 7.937], [7.505, 1.543, 10.371], [3.81, 5.54, 14.59], [7.02, 3.576, 12.12], [0.909, 2.528, 11.111], [6.264, 4.364, 6.178], [4.066, 6.594, 10.501], [9.566, 10.329, 9.534], [0.676, 5.714, 10.577], [4.898, 4.13, 8.85], [9.956, 1.809, 11.168], [6.743, 2.852, 5.728], [3.355, 4.049, 6.311], [0.859, 3.775, 12.123], [0.94, 9.397, 7.561], [4.732, 4.597, 5.623], [8.635, 9.6, 5.71], [7.483, 8.443, 9.628], [4.455, 9.506, 22.012], [6.233, 7.783, 18.599], [2.924, 0.497, 17.136], [2.761, 2.875, 15.247], [5.78, 0.894, 14.603], [7.224, 0.759, 23.771], [1.926, 9.504, 21.805], [0.684, 2.506, 23.394], [7.223, 7.762, 23.783], [5.552, 0.665, 16.575], [7.223, 4.255, 23.777], [4.78, 4.26, 23.82], [4.129, 7.493, 18.588], [4.78, 7.754, 23.822], [4.459, 2.508, 22.006], [8.335, 7.721, 19.864], [7.249, 5.535, 13.99], [7.97, 4.242, 20.242], [2.951, 4.148, 20.205], [3.259, 7.991, 20.246], [5.929, 2.507, 23.4], [9.702, 9.505, 22.014], [4.336, 1.127, 18.488], [2.788, 5.931, 18.365], [7.217, 2.425, 19.699], [4.782, 0.758, 23.822], [7.175, 6.015, 21.822], [5.927, 9.506, 23.403], [10.231, 6.258, 18.173], [7.462, 1.733, 14.058], [9.316, 4.154, 17.188], [0.678, 6.007, 23.396], [1.537, 2.475, 19.79], [9.544, 0.631, 17.789], [3.036, 0.844, 20.064], [3.34, 7.756, 22.291], [5.923, 6.007, 23.403], [1.337, 6.178, 13.192], [0.34, 4.028, 19.506], [8.588, 7.758, 22.305], [4.354, 8.314, 16.542], [7.173, 9.508, 21.818], [7.123, 5.978, 19.524], [4.458, 6.008, 22.003], [10.036, 4.26, 23.824], [8.489, 2.441, 18.103], [1.977, 7.76, 23.769], [8.33, 0.708, 20.195], [9.704, 6.01, 22.01], [1.252, 5.839, 19.648], [6.78, 9.72, 19.789], [0.259, 1.992, 16.905], [3.344, 4.258, 22.288], [9.521, 10.265, 15.896], [7.605, 10.188, 18.03], [1.93, 2.509, 21.805], [5.134, 5.71, 19.361], [1.977, 4.253, 23.762], [6.208, 9.176, 16.926], [3.345, 0.757, 22.288], [8.591, 4.258, 22.303], [10.037, 0.758, 23.823], [9.706, 2.51, 22.01], [0.682, 9.504, 23.395], [0.598, 7.665, 20.195], [8.594, 0.758, 22.3], [1.977, 0.754, 23.759], [4.51, 4.522, 16.873], [1.435, 9.348, 19.717], [1.927, 6.013, 21.81], [10.034, 7.755, 23.827], [7.179, 2.512, 21.816], [1.628, 3.008, 16.568], [8.622, 8.937, 15.289], [10.206, 9.231, 18.372], [3.56, 8.002, 13.404], [0.507, 0.789, 19.368], [4.922, 9.665, 18.649], [3.057, 6.36, 13.293], [5.367, 2.967, 18.827], [4.028, 10.447, 14.156], [8.53, 3.787, 15.456], [8.224, 7.963, 16.804], [2.295, 8.561, 18.037], [4.116, 4.004, 15.28], [2.877, 9.376, 16.597], [2.701, 2.826, 18.068], [3.717, 5.742, 11.826], [4.073, 4.376, 18.623], [1.953, 9.11, 15.177], [5.814, 0.918, 20.033], [2.117, 1.612, 11.656], [9.326, 7.729, 18.288], [8.952, 7.753, 14.073], [7.816, 5.343, 17.855], [7.304, 3.583, 14.067]]}, "structure_after_r2SCAN": {"cell_angstrom": [10.5, 10.5, 29.0], "elements": "O O O O Si O O Si Si Si O O Si O O O O Si Si O O O O O Si Si O Si O O O O O Si Si Si O Si Si Si Si O O O O O O Si O O O O O O O O O O Si Si Si O O Si O O Si O O O Si O O O O O Hf O O Hf O O O O Hf O O O O O O O Hf O Hf O Hf O O Hf O O Hf Hf Hf Hf O Hf Hf O O Hf O O Hf O O O O O O Hf Hf O Hf O O O O O Hf Hf Hf O O Hf O Hf O O Hf O O O Ge Ge O O O O Ge O O O O O Ge Ge O O Ti O O O Ge O O Ti", "tags": "101101000001100010010001011001010111111110001101100101011110111010010001211112222122122111112211122211121112211212122121211121121212222212211222111111111111111111111111", "positions_angstrom": [[2.558, 7.071, 10.033], [8.428, 9.501, 7.32], [1.2, 2.678, 9.526], [6.366, 9.237, 15.2], [6.46, 1.243, 5.843], [7.317, 7.02, 11.948], [7.334, 5.438, 5.56], [0.918, 10.482, 6.357], [5.293, 10.36, 8.088], [8.407, 6.592, 6.018], [3.147, 2.494, 5.926], [9.232, 5.44, 12.666], [6.594, 8.076, 11.004], [2.041, 4.934, 5.896], [6.105, 4.55, 7.81], [6.341, 0.931, 7.436], [5.249, 0.001, 9.649], [0.314, 2.493, 8.17], [7.405, 8.448, 8.015], [1.576, 10.131, 9.995], [0.814, 1.424, 7.08], [8.409, 8.034, 5.188], [5.873, 8.886, 7.626], [4.7, 5.482, 9.644], [0.693, 5.272, 6.764], [5.152, -0.097, 11.239], [5.338, 1.357, 11.908], [3.574, 0.929, 5.971], [9.287, 2.164, 8.563], [5.379, 3.01, 9.904], [3.861, 0.274, 7.447], [3.668, 9.915, 11.549], [2.281, 0.068, 5.459], [0.381, 9.499, 9.112], [2.507, 9.2, 13.883], [0.21, 5.278, 12.072], [0.153, 4.115, 16.696], [1.061, 6.7, 9.512], [8.987, 1.299, 9.912], [7.967, 6.293, 13.244], [2.155, -0.062, 11.454], [7.872, 6.982, 7.51], [10.147, 10.115, 5.409], [5.003, 0.852, 5.173], [6.349, 9.478, 11.816], [0.109, 7.994, 9.575], [0.218, 3.897, 7.429], [6.326, 2.42, 11.12], [4.942, 2.825, 14.798], [9.927, 5.966, 5.993], [1.153, 6.205, 7.992], [5.051, 7.697, 10.686], [7.592, 0.254, 5.183], [1.488, 9.638, 12.694], [3.555, 4.084, 7.937], [7.466, 1.506, 10.37], [3.29, 5.235, 14.648], [6.882, 3.387, 12.257], [0.866, 2.48, 11.121], [6.264, 4.364, 6.178], [3.977, 6.511, 10.58], [9.539, 10.32, 9.52], [0.335, 5.654, 10.5], [4.898, 4.13, 8.85], [9.901, 1.796, 11.162], [6.743, 2.852, 5.728], [3.355, 4.049, 6.311], [0.808, 3.766, 12.09], [0.94, 9.397, 7.561], [4.732, 4.597, 5.623], [8.635, 9.6, 5.71], [7.426, 8.366, 9.642], [3.665, 9.119, 22.152], [5.54, 7.417, 18.719], [2.312, 0.154, 17.223], [2.183, 2.55, 15.373], [5.326, 0.699, 14.86], [6.434, 0.373, 23.912], [1.136, 9.117, 21.946], [-0.106, 2.119, 23.534], [6.433, 7.375, 23.924], [4.984, 0.366, 16.799], [6.433, 3.868, 23.918], [3.99, 3.873, 23.961], [3.423, 7.156, 18.706], [3.99, 7.367, 23.963], [3.669, 2.121, 22.147], [7.625, 7.322, 20.015], [6.966, 5.322, 14.018], [7.242, 3.864, 20.396], [2.182, 3.804, 20.337], [2.521, 7.621, 20.366], [5.139, 2.12, 23.541], [8.912, 9.119, 22.155], [3.667, 0.777, 18.62], [2.082, 5.582, 18.488], [6.513, 2.06, 19.826], [3.992, 0.372, 23.963], [6.385, 5.628, 21.963], [5.137, 9.119, 23.544], [9.57, 5.871, 18.271], [6.997, 1.523, 14.28], [8.74, 3.834, 17.448], [-0.112, 5.62, 23.537], [0.839, 2.071, 19.89], [8.869, 0.268, 17.991], [2.332, 0.487, 20.191], [2.55, 7.369, 22.432], [5.133, 5.62, 23.544], [1.132, 6.213, 13.023], [-0.383, 3.619, 19.539], [7.798, 7.371, 22.446], [3.696, 7.97, 16.666], [6.383, 9.121, 21.959], [6.397, 5.614, 19.67], [3.668, 5.622, 22.144], [9.246, 3.873, 23.965], [7.813, 2.071, 18.253], [1.187, 7.373, 23.91], [7.603, 0.332, 20.349], [8.914, 5.623, 22.151], [0.566, 5.435, 19.772], [6.07, 9.337, 19.916], [-0.311, 1.616, 17.188], [2.554, 3.871, 22.429], [8.936, 9.927, 16.114], [6.945, 9.788, 18.189], [1.14, 2.122, 21.946], [4.406, 5.378, 19.498], [1.187, 3.866, 23.903], [5.559, 8.81, 17.044], [2.555, 0.37, 22.429], [7.801, 3.872, 22.444], [9.247, 0.371, 23.964], [8.916, 2.123, 22.151], [-0.108, 9.117, 23.536], [-0.115, 7.243, 20.302], [7.804, 0.371, 22.441], [1.187, 0.368, 23.9], [3.814, 4.192, 17.005], [0.715, 8.934, 19.844], [1.137, 5.626, 21.95], [9.244, 7.368, 23.968], [6.389, 2.125, 21.957], [1.018, 2.633, 16.688], [8.056, 8.61, 15.458], [9.492, 8.833, 18.55], [3.336, 7.84, 13.584], [-0.207, 0.376, 19.593], [4.233, 9.295, 18.782], [2.837, 6.212, 13.31], [4.673, 2.648, 19.0], [3.637, 10.299, 14.274], [7.973, 3.557, 15.684], [7.575, 7.597, 16.929], [1.592, 8.233, 18.11], [3.525, 3.704, 15.373], [2.222, 9.036, 16.68], [2.069, 2.463, 18.212], [3.728, 5.665, 11.941], [3.365, 4.032, 18.748], [1.485, 8.896, 15.138], [5.116, 0.552, 20.137], [2.025, 1.527, 11.718], [8.622, 7.323, 18.438], [8.546, 7.532, 14.209], [7.173, 5.006, 18.047], [6.872, 3.372, 14.212]]}, "run_times": ["melt and quench of 2 cells with the learned potential PET-MAD, 64 runs (168 atoms): 2,478 to 6,967 s each on 4 vCPUs (AMD EPYC, Intel Xeon).", "r²SCAN relaxation, 127 runs (168 atoms): 91 to 1,007 s each on 16 vCPUs (AMD EPYC, Intel Xeon).", "HSE06 single point, 4 runs (168 atoms): 656 to 1,028 s each on 16 vCPUs (AMD EPYC, Intel Xeon)."]}